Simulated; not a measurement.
{"formula": "Mn3P", "space_group": "I-4", "property": "magnetic moments under pressure", "method": {"name": "r²SCAN, from cells of slightly less and more volume with the shape and atoms relaxed, at 0 K", "program": "dft", "known_error": "In our tests of r²SCAN on three strongly magnetic metals, the net moment's fall with pressure was within 12% of the measured one in two of them, but three times too small in YFe₂, and in 29 crystals whose d ln m/d ln V was 1 or more, another meta-GGA found no magnetic order in half, and typically differed by a factor of two in the rest."}, "notes": ["r²SCAN can give V, Cr or Mn moments that are too large, or that the real metal lacks, and may then make it far too soft. In one test, on ten metals in which a third or more of the atoms were of those elements and had at least 1 μB, three bulk moduli were 24 to 43% below the measured ones, and the rest within 18%.", "The remaining notes are on the crystal's structure and ground state.", "A real form can lie above another if it is made at high pressure or temperature. DFT can also misrank two forms, as r²SCAN puts rutile above anatase, and hcp Co above bcc.", "A non-collinear magnetic order, of which none was calculated, may be lower.", "r²SCAN can give a metal moments that are too large, or that the real one lacks, and can choose the wrong order.", "r²SCAN's large moments on Mn made several metals' volumes over 5% too large in our tests."], "caution": "The crystal's structure or ground state is in some doubt; see the notes after the results.", "structure": {"cell": {"a": 9.478, "c": 4.671}, "sites": [["Mn", "8g", 0.0327, 0.1439, 0.2382], ["Mn", "8g", 0.0794, 0.6054, 0.0075], ["Mn", "8g", 0.178, 0.7188, 0.4931], ["P", "8g", 0.0414, 0.2038, 0.7359]], "relaxed_in": "r²SCAN", "starting_structure": "a measured one from the Crystallography Open Database"}, "values": {"log_moment_slope_with_log_volume": 1.12, "hydrostatic_bulk_modulus_GPa": 74.1}, "ground_state": {"method": "r²SCAN", "program": "dft", "energy_above_hull_meV_per_atom": 24, "magnetic_order": "antiferromagnetic"}, "notes_on_the_results": {"notes": ["With 2% less and more volume (steps of 0.02 in ln V), and the shape and atoms relaxed, in the same magnetic order, the pressure changes by +1.55 and −1.41 GPa, which is a bulk modulus of 74.1 GPa. Each 1% of volume changes a by 0.32% and c by 0.37%.", "The integral of the spin density's size, which is 2.65 μB per atom, changes by −2.29% when squeezed and by +2.19% when stretched, so d ln m/d ln V is 1.12.", "The remaining notes are on the crystal's structure and ground state.", "Its volume ends 8% larger than in the measured structure from which it began, which is beyond the usual error.", "Another structure of this formula, one built by analogy with a form of V₃P, in space group P4_2/n, lies 21 meV per atom below the crystal."]}, "run_times": {"this_property": ["r²SCAN relaxation in a fixed cell, 5 runs (32 atoms, 216 k-points, spin-polarised): from 89 s (2 steps) to 2.9 min (5 steps) on 16 vCPUs (AMD EPYC), summing to 10 min."]}}